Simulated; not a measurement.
{"material": "amorphous SiO₂/largely crystalline HfO₂ with an oxide layer of 75% Nd and 25% Sm", "family": "dipole layers between amorphous silica and largely crystalline hafnia", "design": {"dopant": "Sm", "codopant": "Nd", "share": 75}, "added_cations_1e14_per_cm2": {"Nd": 5.44, "Sm": 1.81}, "method": "Learned potentials made this structure. NEP89 quenched the two films, and PET-MAD relaxed them, and then, with every mass set to 25 u, melted the middle of the stack at 5000 K, held it at 3200 K for 4.5 ps, cooled it to 1400 K in 9 ps and then to 100 K, and relaxed it. r²SCAN in our DFT code at 500 eV (PAW, Γ point, dipole correction) then relaxed it for up to 12 steps, towards 0.12 eV/Å. Atoms tagged 0 stayed where the potentials put them, and those tagged 2 moved as one body. The undoped stacks' and crystalline oxides' values were calculated beforehand in our DFT code, with the same PAW files. A threshold shift is the vacuum step of a blank, which is the same stack with a layer of HfO₂, less this stack's. The learned potential is poor for open 4f shells, so it melted La in place of Nd, and only the DFT relaxation tells the two apart. There Nd is trivalent, with its 4f electrons held in the core, so their levels are left out of the gap. The learned potential is poor for open 4f shells, so it melted Y in place of Sm, and only the DFT relaxation tells the two apart. There Sm is trivalent, with its 4f electrons held in the core, so their levels are left out of the gap.", "check_against_measurements": "This method missed its check: for six elements, differences between mean shifts were 0.32 V off, where 0.25 was allowed and predicting no change gives 0.44. That supports a large change's direction, and not its size. The other quantities are unchecked. No measured shift was compared for Nd. No measured shift was compared for Sm.", "limits": "There is no silicon channel, gate metal or fixed charge, and the layer was put at the interface by hand. The potentials have no explicit long-range electrostatics. PET-MAD's energies favour large dipoles more than r²SCAN's do, so it probably exaggerates differences between layers. The slab's free faces can set its gap. The melt's height is fixed by an assumed volume for each oxide, which the added thickness mostly repeats.", "note": "This is one small glass. Its step scatters from glass to glass by 0.6 to 1.2 V, depending on the layer, so only the mean of many is a prediction. A state's shares are as our DFT code divides it among the atoms, and another division would give other shares.", "caution": "Some of these results are doubtful; see the notes after them.", "zero_of_the_shifts": "The blank only adds HfO₂ to HfO₂, which should shift nothing, yet its vacuum step lies 0.26 ± 0.05 V from that of the stack with no layer, for an unknown cause. So the zero of these shifts is unsure by about that much, and those from the blank were mostly more negative than the measured ones.", "threshold_shift_of_all_cells_V": {"mean": -0.48, "standard_error": 0.07, "cells": 128, "mean_from_the_stack_with_no_layer": -0.215}, "r2SCAN": {"vacuum_step_hafnia_less_silica_eV": -0.809, "slab_gap_eV": 4.092, "highest_filled_state_shares": {"O": 0.95, "Si": 0.0, "Hf": 0.05, "Nd": 0.0, "Sm": 0.0}, "lowest_empty_state_shares": {"O": 0.57, "Si": 0.01, "Hf": 0.15, "Nd": 0.25, "Sm": 0.02}, "threshold_shift_V": -0.799, "largest_force_left_eV_per_angstrom": 0.076, "dopants": {"Nd": {"effective_coordination_number": 5.4, "oxygen_bond_angstrom": 2.398, "share_of_its_oxygens_on_Si": 0.3, "share_of_its_oxygens_on_Hf": 0.7}, "Sm": {"effective_coordination_number": 4.73, "oxygen_bond_angstrom": 2.287, "share_of_its_oxygens_on_Si": 0.5, "share_of_its_oxygens_on_Hf": 0.3}}, "Si_O_Si_bridges": 44, "oxygens_on_one_Si": 9, "O_O_bonds": 0}, "structure_from_the_learned_potentials": {"cell_angstrom": [10.5, 10.5, 29.0], "elements": "O O O Si O Si O Si O O O Si Si O Si O Si O O Si O O O Si Si O O O Si Si O Si O Si O Si O Si O Si O O Si O Si O O O O Si O O O O O O O O O O Si O Si O Si O O O O O Si O Hf Hf O Hf O O O O O O Hf O Hf Hf O Hf O Hf O O O O O Hf Hf Hf O O Hf O Hf O O O O Hf Hf O O O Hf O O O Hf O O Hf O O O Hf O O O O O O Hf O Hf O O O Hf O O Hf O O Hf O O O Nd O Nd Sm O O O O O O O O Nd Nd Nd Nd Sm O", "tags": "11101001101000111110100100000011100101010110010010110101001111001000111022211212212212111122111211121212112121212212112221222121211121221212122111111111111111111111", "positions_angstrom": [[2.628, 7.344, 11.733], [1.804, 2.723, 13.221], [4.515, 0.361, 9.677], [3.048, 6.274, 8.346], [5.739, 5.703, 9.632], [3.704, 4.766, 5.88], [3.866, 1.414, 7.391], [4.455, 0.339, 11.28], [1.84, 9.779, 10.137], [5.513, 8.206, 5.266], [6.265, 4.34, 11.815], [8.765, 9.824, 6.198], [5.03, 0.634, 8.208], [2.208, 0.648, 5.442], [1.976, 8.948, 11.622], [5.88, 0.268, 12.004], [5.622, 7.161, 8.897], [8.244, 8.966, 11.461], [8.328, 1.476, 9.811], [8.962, 6.721, 6.39], [7.29, 5.249, 14.093], [8.94, 5.704, 7.669], [10.147, 10.12, 5.354], [2.156, 5.814, 11.329], [7.987, 1.631, 8.185], [7.657, 6.452, 5.419], [0.04, 3.918, 8.826], [5.44, 9.821, 7.316], [5.764, 9.775, 5.709], [8.961, 4.293, 8.466], [2.021, 9.912, 17.91], [7.071, 7.913, 11.366], [0.561, 1.352, 9.039], [3.611, 1.467, 5.79], [2.461, 5.691, 5.277], [5.918, 4.694, 13.382], [8.666, 0.412, 7.388], [8.846, 1.658, 11.348], [1.766, 6.825, 7.524], [0.777, 10.238, 8.989], [6.324, 6.992, 7.463], [8.014, 4.32, 9.775], [2.694, 2.963, 11.871], [6.371, 1.542, 8.258], [6.106, 6.777, 5.858], [9.839, 0.374, 11.819], [8.414, 3.063, 7.536], [5.112, 5.533, 5.454], [3.665, 9.502, 11.713], [1.471, 6.856, 5.915], [6.196, 8.195, 10.019], [9.873, 9.561, 9.473], [4.819, 0.511, 5.114], [3.102, 4.566, 12.038], [8.879, 8.308, 6.794], [3.83, 1.789, 11.846], [3.632, 4.993, 7.501], [3.628, 3.132, 5.468], [4.718, 5.715, 13.661], [10.019, 2.805, 11.174], [9.728, 9.383, 11.075], [7.735, 6.423, 11.213], [1.202, 9.896, 5.86], [1.726, 8.403, 5.381], [6.915, 5.155, 10.595], [1.096, 9.805, 7.465], [4.09, 7.516, 8.544], [7.354, 10.024, 5.382], [7.896, 1.958, 12.603], [1.996, 2.931, 10.426], [0.516, 2.752, 9.849], [10.402, 6.494, 5.648], [4.238, 9.438, 23.452], [9.495, 9.434, 23.464], [5.385, 0.685, 23.886], [2.948, 9.69, 19.693], [1.932, 2.524, 18.012], [0.459, 2.433, 22.068], [4.708, 1.415, 17.174], [5.711, 5.937, 22.067], [5.381, 4.188, 23.881], [4.498, 9.488, 18.281], [4.234, 5.935, 23.452], [8.241, 2.434, 21.881], [8.342, 0.101, 16.275], [1.576, 0.685, 22.35], [6.9, 7.418, 20.146], [3.701, 10.299, 16.422], [5.943, 7.438, 15.74], [0.72, 0.923, 17.464], [0.462, 9.435, 22.069], [8.236, 5.937, 21.881], [9.393, 6.835, 14.726], [4.087, 4.932, 16.251], [1.606, 4.227, 20.158], [1.571, 7.684, 22.346], [5.984, 5.714, 19.636], [2.993, 2.587, 19.726], [2.084, 6.635, 14.473], [2.945, 0.69, 23.825], [6.144, 1.3, 13.713], [0.138, 7.68, 23.88], [2.693, 5.956, 19.69], [5.381, 7.686, 23.883], [6.254, 5.562, 17.718], [4.201, 4.304, 19.637], [8.199, 0.686, 23.843], [7.48, 7.438, 14.548], [4.236, 2.435, 23.454], [3.404, 8.252, 16.111], [2.984, 5.932, 21.863], [9.873, 9.828, 17.548], [1.572, 4.183, 22.347], [2.99, 9.446, 21.864], [7.154, 0.728, 20.249], [5.716, 9.438, 22.073], [8.154, 2.403, 19.76], [7.247, 9.805, 17.786], [2.942, 4.187, 23.82], [9.493, 2.431, 23.464], [0.456, 5.932, 22.064], [0.35, 8.394, 11.607], [8.196, 7.686, 23.838], [6.826, 4.186, 22.363], [0.138, 4.182, 23.882], [10.03, 1.218, 15.765], [2.989, 2.433, 21.864], [1.792, 9.612, 13.169], [2.942, 7.687, 23.815], [7.156, 4.131, 20.2], [4.532, 6.712, 16.98], [6.972, 2.217, 18.183], [9.49, 5.932, 23.463], [9.77, 2.256, 18.606], [8.195, 4.185, 23.837], [8.245, 9.443, 21.882], [5.833, 0.5, 18.662], [0.142, 0.682, 23.884], [1.954, 7.822, 20.176], [6.831, 0.687, 22.367], [2.06, 6.032, 17.803], [5.715, 2.436, 22.074], [6.826, 7.686, 22.364], [9.804, 6.727, 17.961], [5.454, 3.216, 14.022], [0.694, 5.452, 11.852], [5.883, 3.405, 16.569], [2.036, 0.712, 15.766], [8.787, 8.38, 19.162], [0.849, 0.854, 13.959], [4.37, 6.872, 19.033], [8.164, 9.294, 14.876], [0.601, 4.518, 15.513], [4.247, 0.953, 19.899], [1.722, 0.746, 20.198], [4.795, 0.012, 14.674], [2.497, 5.724, 9.754], [7.154, 1.505, 15.423], [0.267, 4.419, 17.802], [9.843, 4.95, 13.568], [3.997, 8.055, 13.751], [0.794, 7.483, 16.209], [2.74, 4.677, 14.548], [6.391, 7.887, 12.84]]}, "structure_after_r2SCAN": {"cell_angstrom": [10.5, 10.5, 29.0], "elements": "O O O Si O Si O Si O O O Si Si O Si O Si O O Si O O O Si Si O O O Si Si O Si O Si O Si O Si O Si O O Si O Si O O O O Si O O O O O O O O O O Si O Si O Si O O O O O Si O Hf Hf O Hf O O O O O O Hf O Hf Hf O Hf O Hf O O O O O Hf Hf Hf O O Hf O Hf O O O O Hf Hf O O O Hf O O O Hf O O Hf O O O Hf O O O O O O Hf O Hf O O O Hf O O Hf O O Hf O O O Nd O Nd Sm O O O O O O O O Nd Nd Nd Nd Sm O", "tags": "11101001101000111110100100000011100101010110010010110101001111001000111022211212212212111122111211121212112121212212112221222121211121221212122111111111111111111111", "positions_angstrom": [[2.8, 7.38, 11.684], [1.996, 2.836, 13.118], [4.51, 0.358, 9.66], [3.048, 6.274, 8.346], [5.746, 5.741, 9.64], [3.704, 4.766, 5.88], [3.866, 1.414, 7.391], [4.585, 0.392, 11.259], [1.938, 9.798, 10.134], [5.513, 8.206, 5.266], [6.377, 4.378, 11.794], [8.765, 9.824, 6.198], [5.03, 0.634, 8.208], [2.208, 0.648, 5.442], [2.103, 8.947, 11.609], [6.054, 0.362, 11.879], [5.626, 7.189, 8.889], [8.356, 8.976, 11.402], [8.403, 1.491, 9.784], [8.962, 6.721, 6.39], [7.552, 5.363, 13.987], [8.94, 5.704, 7.669], [10.147, 10.12, 5.354], [2.285, 5.851, 11.337], [7.987, 1.631, 8.185], [7.657, 6.452, 5.419], [0.04, 3.918, 8.826], [5.44, 9.821, 7.316], [5.764, 9.775, 5.709], [8.961, 4.293, 8.466], [2.428, 10.054, 17.735], [7.137, 7.98, 11.272], [0.675, 1.37, 9.016], [3.611, 1.467, 5.79], [2.461, 5.691, 5.277], [6.139, 4.805, 13.351], [8.666, 0.412, 7.388], [8.988, 1.662, 11.288], [1.766, 6.825, 7.524], [0.866, 10.255, 8.99], [6.324, 6.992, 7.463], [8.023, 4.311, 9.765], [2.87, 3.057, 11.766], [6.371, 1.542, 8.258], [6.106, 6.777, 5.858], [9.962, 0.363, 11.746], [8.414, 3.063, 7.536], [5.112, 5.533, 5.454], [3.793, 9.569, 11.728], [1.471, 6.856, 5.915], [6.238, 8.268, 9.944], [9.97, 9.557, 9.441], [4.819, 0.511, 5.114], [3.328, 4.638, 11.928], [8.879, 8.308, 6.794], [3.99, 1.867, 11.784], [3.632, 4.993, 7.501], [3.628, 3.132, 5.468], [4.948, 5.835, 13.609], [10.175, 2.782, 11.15], [9.847, 9.363, 11.035], [7.792, 6.494, 11.09], [1.202, 9.896, 5.86], [1.726, 8.403, 5.381], [6.962, 5.204, 10.56], [1.096, 9.805, 7.465], [4.09, 7.516, 8.544], [7.354, 10.024, 5.382], [8.072, 1.996, 12.55], [2.127, 2.996, 10.342], [0.631, 2.778, 9.808], [10.402, 6.494, 5.648], [4.844, 9.548, 23.203], [10.101, 9.543, 23.215], [5.991, 0.795, 23.637], [3.447, 9.788, 19.465], [2.385, 2.649, 17.796], [1.065, 2.543, 21.819], [5.058, 1.54, 17.03], [6.316, 6.047, 21.818], [5.987, 4.297, 23.632], [4.944, 9.58, 18.043], [4.84, 6.044, 23.202], [8.847, 2.543, 21.632], [8.697, 0.215, 16.07], [2.182, 0.795, 22.101], [7.455, 7.525, 19.894], [4.038, 10.408, 16.252], [6.28, 7.633, 15.6], [1.127, 1.08, 17.246], [1.068, 9.544, 21.82], [8.842, 6.046, 21.632], [9.641, 7.017, 14.768], [4.489, 5.001, 16.164], [2.172, 4.326, 19.922], [2.177, 7.793, 22.097], [6.544, 5.82, 19.368], [3.527, 2.668, 19.458], [2.33, 6.684, 14.431], [3.551, 0.799, 23.576], [6.361, 1.394, 13.6], [0.744, 7.789, 23.63], [3.251, 6.056, 19.48], [5.987, 7.795, 23.634], [6.728, 5.632, 17.454], [4.756, 4.38, 19.353], [8.805, 0.795, 23.594], [7.76, 7.625, 14.386], [4.842, 2.544, 23.205], [3.714, 8.353, 15.962], [3.59, 6.041, 21.614], [10.33, 9.873, 17.225], [2.178, 4.293, 22.098], [3.596, 9.556, 21.615], [7.692, 0.797, 19.997], [6.322, 9.548, 21.824], [8.63, 2.499, 19.52], [7.704, 9.864, 17.604], [3.547, 4.296, 23.571], [10.099, 2.54, 23.215], [1.062, 6.042, 21.815], [0.474, 8.382, 11.571], [8.802, 7.795, 23.588], [7.432, 4.295, 22.114], [0.744, 4.292, 23.633], [10.312, 1.404, 15.633], [3.594, 2.542, 21.614], [1.93, 9.526, 13.182], [3.548, 7.797, 23.566], [7.716, 4.253, 19.95], [4.911, 6.807, 16.801], [7.437, 2.292, 17.957], [10.096, 6.041, 23.214], [10.257, 2.398, 18.41], [8.801, 4.294, 23.588], [8.851, 9.552, 21.632], [6.296, 0.598, 18.444], [0.748, 0.792, 23.635], [2.513, 7.923, 19.952], [7.436, 0.796, 22.118], [2.548, 6.176, 17.621], [6.321, 2.545, 21.824], [7.432, 7.796, 22.115], [10.314, 6.84, 17.929], [5.69, 3.33, 14.019], [0.878, 5.463, 11.959], [6.232, 3.492, 16.43], [2.366, 0.844, 15.576], [9.262, 8.576, 18.979], [1.007, 0.931, 13.768], [4.911, 6.983, 18.836], [8.444, 9.497, 14.6], [0.836, 4.563, 15.549], [4.782, 1.025, 19.718], [2.266, 0.879, 19.976], [5.056, 0.051, 14.502], [2.47, 5.746, 9.739], [7.406, 1.583, 15.289], [0.74, 4.589, 17.803], [10.076, 5.101, 13.738], [4.178, 8.101, 13.65], [1.184, 7.664, 16.181], [3.003, 4.67, 14.528], [6.487, 7.98, 12.749]]}, "notes_on_the_results": {"known_limit": "Where our DFT code holds a lanthanide's 4f shell in the core, it uses pslibrary's PAW files with an added f projector. That projector was set by agreement with VASP, so a repeat in VASP isn't wholly independent. "}, "run_times": ["melt and quench of 2 cells with the learned potential PET-MAD, 64 runs (164 atoms): 2,916 to 4,838 s each on 4 vCPUs (AMD EPYC, Intel Xeon).", "r²SCAN relaxation in our DFT code, 128 runs (164 atoms): 154 to 1,115 s each on 16 vCPUs (AMD EPYC, Intel Xeon).", "HSE06 single point in our DFT code, 4 runs (164 atoms): 474 to 1,267 s each on 16 vCPUs (AMD EPYC, Intel Xeon)."]}